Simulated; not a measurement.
{"material": "amorphous In₅₁Zn₃₇Ga₁₂ oxide", "family": "amorphous oxide semiconductors", "design": {"base": "In", "second": "Ga", "second_percent": 12, "third": "Zn", "third_percent": 37, "fourth": null, "fourth_percent": 0}, "nominal_atomic_percent": {"Ga": 5.18, "In": 22.03, "O": 56.8, "Zn": 15.98}, "method": "One cell of this glass, which learned potentials quenched from the melt and DFT then relaxed. One cell's values scatter about the glass's. Springs kept the hot anions from pairing. So fast a quench leaves more disorder than a real glass has, and the composition may really crystallise or unmix. VASP then calculated the cells in r²SCAN+rVV10 at one k-point, without spin. A cell counts as relaxed if no force is over 0.15 eV/Å. A learned potential proposes how the ions follow a strain or a field, and directions in which it slides are pinned. That can leave one cell's modulus a fifth too high. The moduli are Voigt's averages, an upper bound. Neighbours are counted within 1.32 times the cation's usual distance to its three nearest anions, and their means are over the cations. The mean bond length averages each kind of bond's median. The formation energy is from the elements' crystals and molecules, whose runs had their own cutoff and k-meshes, with no correction. The electrons' responses are plain r²SCAN's. ε∞ is from our DFT code, by perturbation theory on a 3×3×3 mesh, with the cells as VASP had relaxed them. The ions' part of κ is VASP's, with Born charges from a finite field at one k-point. The spectrum is VASP's, of independent electrons on a 3×3×3 mesh, with the empty bands raised by HSE06's shift. Tauc's line is fitted where α is 30,000 to 200,000 per cm, and no gap is given where it ends well below the cells' lowest transitions. The index is at 633 nm, from our DFT code's ε∞, with that spectrum's dispersion.", "check_against_measurements": {"summary": "Against measurements on dense films and bulk glasses of oxides and oxynitrides, this method's mean error, and its root-mean-square error in a change, were: density 1% low and 5% (45 cases); Young's modulus 18% low and 21% (29 cases); index 1% high and 3% (34 cases); dielectric constant κ 3% low and 37% (76 cases); Tauc gap 13% low and 23% (31 cases, and 1 with no value). Over amorphous materials of all sorts, they were 1% high and 2% for 50 bond lengths, and 1% high and 13% for 53 coordination numbers. No formation energy or thermal conductivity was compared. Those cases had ε∞ from VASP's finite field at one k-point, so the index and κ with our DFT code's ε∞ haven't been compared with measurements.", "properties": {"density": {"bar": "met", "least_change_taken_as_resolved": "12%"}, "Young's modulus": {"bar": "missed, with an error in a change of 21% (23% among films), against a bar of 11% and 64% for predicting no change", "least_change_taken_as_resolved": "26%"}, "refractive index": {"bar": "missed, with an error in a change of 4.1% among films, against a bar of 3.5% and 19% for predicting no change", "least_change_taken_as_resolved": "7%"}, "dielectric constant κ": {"bar": "missed, with an error in a change of 37% (45% among films), against a bar of 15% and 90% for predicting no change", "least_change_taken_as_resolved": "57%"}, "mean bond length": {"bar": "missed, with an error in a change of 2.7% among films, against a bar of 2% and 22% for predicting no change", "least_change_taken_as_resolved": "4%"}, "mean coordination number": {"bar": "missed, with an error in a change of 13% (15% among films), against a bar of 10% and 69% for predicting no change", "least_change_taken_as_resolved": "17%"}}}, "atoms_in_the_cell": {"Ga": 5, "In": 21, "O": 55, "Zn": 16}, "density_g_per_cm3": 6.427, "youngs_modulus_gpa": 114.379, "mean_coordination": 4.976, "mean_bond_length_angstrom": 2.085, "formation_energy_ev_per_atom": -1.731, "static_dielectric_constant": 16.214, "refractive_index": 2.186, "bulk_modulus_gpa": 106.065, "shear_modulus_gpa": 43.317, "electronic_dielectric_constant": 4.459, "hse06_gap_between_levels_at_gamma_ev": 2.213, "failures": [], "structure_from_the_learned_potential": {"cubic_cell_side_angstrom": 10.673, "positions_angstrom": {"Ga": [[9.64, 4.098, 6.133], [6.692, 1.626, 10.13], [10.17, 1.002, 4.061], [9.459, 8.761, 2.254], [3.276, 5.023, 7.29]], "In": [[1.375, 10.272, 6.81], [1.214, 2.584, 8.065], [8.915, 1.04, 6.901], [9.119, 8.744, 5.681], [5.191, 3.139, 4.546], [4.212, 1.413, 7.773], [7.584, 6.658, 3.988], [3.767, 8.13, 6.974], [2.09, 2.736, 4.807], [4.499, 0.04, 5.082], [5.512, 6.689, 9.527], [3.629, 5.86, 4.263], [0.723, 6.721, 6.946], [9.788, 10.114, 9.569], [0.072, 5.452, 3.136], [3.938, 9.618, 10.544], [8.519, 6.988, 8.433], [5.006, 1.133, 2.074], [9.821, 2.064, 1.056], [8.109, 3.43, 3.574], [8.823, 4.116, 9.208]], "O": [[7.742, 7.193, 6.113], [1.809, 4.563, 3.722], [6.914, 8.243, 9.045], [6.738, 4.233, 5.481], [9.206, 5.024, 4.574], [3.073, 0.477, 9.201], [9.047, 0.659, 2.651], [0.567, 9.065, 2.655], [1.908, 5.773, 8.613], [10.417, 10.48, 5.466], [3.001, 7.556, 3.126], [9.657, 3.832, 2.1], [9.66, 8.664, 7.922], [1.952, 8.724, 0.139], [1.047, 1.554, 3.314], [7.91, 0.371, 8.794], [4.942, 9.895, 7.017], [7.104, 5.347, 8.508], [5.774, 2.488, 8.758], [4.691, 5.279, 0.024], [2.645, 6.482, 6.059], [9.239, 2.296, 5.04], [0.089, 3.332, 9.662], [5.495, 6.975, 4.221], [4.387, 4.377, 2.932], [5.92, 0.106, 0.213], [8.212, 8.836, 3.654], [8.177, 2.616, 10.582], [8.598, 3.064, 7.394], [4.768, 6.178, 7.469], [7.227, 5.1, 2.459], [2.494, 3.277, 0.344], [7.678, 10.332, 5.953], [0.388, 0.602, 0.33], [5.499, 10.08, 3.355], [3.661, 4.11, 5.658], [9.789, 5.506, 7.434], [0.105, 7.511, 5.108], [9.332, 6.862, 2.474], [0.746, 3.597, 6.297], [2.816, 9.439, 5.38], [5.351, 8.184, 0.89], [0.043, 0.747, 8.067], [8.856, 9.148, 0.545], [1.323, 5.714, 1.313], [4.04, 8.12, 9.085], [2.395, 1.398, 6.535], [5.487, 1.722, 6.144], [3.202, 3.397, 8.287], [5.481, 2.658, 0.729], [6.628, 1.969, 3.4], [9.264, 5.922, 10.174], [3.792, 1.669, 3.889], [1.705, 8.466, 7.707], [3.201, 0.3, 1.358]], "Zn": [[4.952, 8.205, 2.786], [6.952, 9.098, 0.239], [6.761, 9.743, 7.719], [2.678, 4.245, 1.952], [1.858, 7.549, 1.572], [6.452, 5.82, 6.597], [1.599, 8.418, 4.254], [7.38, 0.02, 3.812], [8.624, 5.54, 1.188], [1.228, 4.793, 10.262], [1.439, 10.662, 2.064], [5.68, 4.512, 1.482], [4.254, 3.529, 10.009], [6.628, 3.115, 7.129], [2.212, 1.43, 10.645], [2.161, 7.515, 9.418]]}}, "structure_relaxed_by_dft": {"cubic_cell_side_angstrom": 10.658, "positions_angstrom": {"Ga": [[9.621, 4.098, 6.122], [6.69, 1.612, 10.109], [10.156, 0.995, 4.052], [9.447, 8.763, 2.254], [3.263, 5.011, 7.282]], "In": [[1.38, 10.258, 6.809], [1.209, 2.585, 8.053], [8.897, 1.042, 6.903], [9.104, 8.734, 5.676], [5.188, 3.129, 4.534], [4.206, 1.412, 7.759], [7.576, 6.652, 3.99], [3.767, 8.114, 6.967], [2.089, 2.738, 4.79], [4.494, 0.037, 5.073], [5.502, 6.673, 9.527], [3.629, 5.855, 4.26], [0.716, 6.715, 6.937], [9.804, 10.092, 9.558], [0.075, 5.452, 3.13], [3.934, 9.592, 10.522], [8.501, 6.978, 8.413], [4.995, 1.13, 2.067], [9.827, 2.075, 1.049], [8.1, 3.438, 3.559], [8.802, 4.108, 9.199]], "O": [[7.739, 7.181, 6.125], [1.808, 4.568, 3.721], [6.906, 8.223, 9.035], [6.735, 4.238, 5.454], [9.186, 5.033, 4.565], [3.059, 0.467, 9.176], [9.036, 0.636, 2.632], [0.582, 9.043, 2.656], [1.893, 5.751, 8.597], [10.412, 10.454, 5.453], [3.007, 7.539, 3.116], [9.65, 3.836, 2.097], [9.663, 8.653, 7.909], [1.933, 8.725, 0.127], [1.045, 1.562, 3.291], [7.908, 0.375, 8.799], [4.931, 9.885, 7.019], [7.082, 5.321, 8.511], [5.762, 2.485, 8.742], [4.662, 5.267, 0.031], [2.637, 6.474, 6.043], [9.231, 2.3, 5.028], [0.072, 3.319, 9.649], [5.492, 6.971, 4.249], [4.382, 4.369, 2.937], [5.902, 0.092, 0.213], [8.193, 8.82, 3.659], [8.167, 2.616, 10.583], [8.584, 3.062, 7.384], [4.758, 6.168, 7.469], [7.213, 5.115, 2.45], [2.47, 3.268, 0.348], [7.669, 10.319, 5.953], [0.389, 0.596, 0.33], [5.488, 10.066, 3.342], [3.665, 4.092, 5.656], [9.773, 5.499, 7.434], [0.092, 7.491, 5.097], [9.327, 6.858, 2.467], [0.756, 3.609, 6.29], [2.821, 9.424, 5.374], [5.357, 8.145, 0.883], [0.045, 0.751, 8.053], [8.864, 9.13, 0.531], [1.316, 5.721, 1.305], [4.031, 8.097, 9.077], [2.397, 1.396, 6.509], [5.487, 1.716, 6.128], [3.192, 3.379, 8.28], [5.466, 2.653, 0.727], [6.627, 1.971, 3.383], [9.264, 5.925, 10.149], [3.783, 1.664, 3.872], [1.709, 8.448, 7.695], [3.204, 0.282, 1.35]], "Zn": [[4.946, 8.19, 2.78], [6.959, 9.078, 0.244], [6.746, 9.73, 7.721], [2.679, 4.264, 1.937], [1.822, 7.566, 1.583], [6.427, 5.814, 6.58], [1.603, 8.398, 4.262], [7.367, 0.024, 3.799], [8.608, 5.557, 1.175], [1.198, 4.791, 10.254], [1.446, 10.649, 2.067], [5.672, 4.508, 1.483], [4.239, 3.51, 10.0], [6.614, 3.127, 7.121], [2.212, 1.421, 10.634], [2.149, 7.487, 9.414]]}}, "run_times": ["r²SCAN response to a field in our DFT code, 4 runs (97 to 102 atoms): 26 to 30 s each on one H100."]}